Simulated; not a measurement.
{"formula": "ZnPt(NH3)4(C2O4)2·4H2O", "space_group": "Immm", "property": "band gap", "method": {"name": "HSE06, without phonons or spin–orbit coupling, but for the values that name the coupling", "program": "dft", "known_error": "In our tests on crystals of molecules or rare-gas atoms, HSE06's gap was 2 to 4.6 eV narrower than our G₀W₀'s and 3.8 narrower than one measured band gap, though 0.3 above one edge of absorption."}, "notes": ["If this gap lies between the filled and the empty d levels of Pt, excitations within that shell can absorb light far below it.", "HSE06's band edges were sought on its k-mesh, at points where the ground state's bands lie at or near their edges, and where its own levels pointed to a narrower gap. So a place that symmetry doesn't fix is usually taken from those bands, and is only rough.", "The change that spin–orbit coupling makes to the gap is from HSE06 made self-consistent with it.", "Coordinates of k are in the reciprocal axes of the conventional cell."], "structure": {"cell": {"a": 7.11, "b": 7.093, "c": 15.03}, "sites": [["N", "8m", 0.2068, 0, 0.4048], ["H", "8l", 0, 0.3895, 0.3129], ["H", "8m", 0.1485, 0, 0.3427], ["H", "8m", 0.3612, 0, 0.0542], ["H", "16o", 0.2074, 0.3843, 0.0917], ["Zn", "2a", 0, 0, 0], ["Pt", "2c", 0.5, 0.5, 0], ["C", "8l", 0, 0.1103, 0.1809], ["O", "4e", 0.2843, 0, 0], ["O", "4j", 0.5, 0, 0.1476], ["O", "8l", 0, 0.1878, 0.2548], ["O", "8l", 0, 0.1913, 0.1057]], "relaxed_in": "r²SCAN+rVV10", "starting_structure": "a calculated one from the Open Quantum Materials Database"}, "values": {"band_gap_eV": 4.71, "gap_type": "indirect", "valence_top_at": "zone-boundary point k = (0.5, 0.5, 0.5)", "conduction_bottom_at": "near k = (0.54, 0, 0)", "least_direct_gap_eV": 4.75, "least_direct_gap_at": "zone-boundary point k = (0.5, 0.5, 0)", "band_gap_with_spin_orbit_eV": 4.4, "least_direct_gap_with_spin_orbit_eV": 4.45}, "ground_state": {"method": "r²SCAN+rVV10", "program": "dft", "energy_above_hull_meV_per_atom": 56, "band_gap_eV": 3.5, "band_gap_with_spin_orbit_eV": 3.18, "magnetic_order": "none"}, "run_times": {"this_property": ["HSE06 single point with band energies, 2 runs (42 atoms, 16 k-points): 17 s (bands at 4 k-points) and 28 s (bands at 2 k-points) on 16 vCPUs (AMD EPYC).", "HSE06+SOC single point with band energies (42 atoms, 16 k-points, bands at 2 k-points): 84 s on 32 vCPUs (AMD EPYC).", "Together these used 57 vCPU-minutes."]}}